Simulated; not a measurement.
{"formula": "Pb2ZrTiO6", "space_group": "R3m", "property": "a dopant's or impurity's charge states, levels and formation energy", "of": {"defect": "interstitial P"}, "series": ["Guests between the atoms in Pb2ZrTiO6 (R3m)", "P between the atoms in different crystals"], "results": {"r²SCAN": {"method": {"name": "r²SCAN supercell at one k-point, searched from several starting structures in PBEsol, with more supplied afterwards, corrected for its size, and set against HSE06's band edges, with the energies of the states that are stable or nearly so from a larger supercell of 130 atoms", "program": "VASP 6.6.1 for the supercells and the alignment of the band edges, and our DFT code for the host's permittivities, gap in HSE06 and competing phases, with our own scripts for the search, the relaxations and the size correction", "known_error": "As it's run here, against 10 measured levels of interstitials (all in Si or Ge), this method was 0.08 eV off on average, or 7% of the gap (18% at worst), where guessing mid-gap is 27% off. Any that it didn't find in the gap (2) count as at its edge. That passed our mark. The tests of the method as it's run here weren't blind: the calculation, and our rules for which values count, were refined after results on those cases had been seen, though nothing was fitted to them. Formation energies were checked only for 8 interstitial 3d metals in Si, and were 0.43 eV (16%) from measured ones on average, and mostly too low.", "formation_energies": "They are VASP's, all lowered by 0.16 eV, which is our DFT code's difference from it on single points at a charge of +5, each with its own elements. That is because VASP's PAW files here are lighter."}, "values": {"host_band_gap_in_HSE06_eV": 3.88, "stable_charges": [5, 3, -3], "transition_levels": [{"charges": "+5/+3", "above_valence_band_eV": 2.0, "below_conduction_band_eV": 1.88}, {"charges": "+3/-3", "above_valence_band_eV": 2.81, "below_conduction_band_eV": 1.06}], "formation_energy_with_fermi_level_at_valence_band_top_eV": {"+5": -5.33, "+4": -2.94, "+3": -1.33, "+2": 2.08, "+1": 4.75, "0": 7.83, "-1": 10.08, "-3": 15.55}, "formation_energy_with_fermi_level_in_mid_gap_eV": 4.36, "growth_for_these_energies": {"favours_the_defect": "most", "chemical_potentials_from_elements_at_0_K_eV": {"P": -3.52}, "in_equilibrium_with": ["the phases into which the crystal would decompose, in its place", "elemental Pb", "solid PbO from the Materials Project", "solid Pb₈O₅(PO₄)₂ from the Materials Project"]}, "capture_of_a_carrier": {"charge_before": 4, "captures": "electron", "zero_phonon_line_eV": 2.28, "relaxation_energy_eV": 1.47, "mean_phonon_energy_meV": null, "huang_rhys_factor": null, "classical_barrier_to_nonradiative_capture_eV": null, "emission_peak_if_radiative_eV": 0.8, "emission_width_at_300_K_eV": null}}, "bader_charges": {"method": "Bader's partition of r²SCAN's density in our DFT code, on VASP's structures and spins, in units of e. They are usually much smaller than formal charges.", "by_the_cell's_charge": {"+5": {"guest": 3.29, "nearest_neighbours": [{"element": "O", "count": 4, "mean_charge": -1.45, "in_the_perfect_crystal": -1.3}]}, "+3": {"guest": 2.51, "nearest_neighbours": [{"element": "O", "count": 3, "mean_charge": -1.52, "in_the_perfect_crystal": -1.31}]}, "−3": {"guest": -1.24, "nearest_neighbours": [{"element": "Pb", "count": 1, "mean_charge": 1.26, "in_the_perfect_crystal": 1.39}, {"element": "Zr", "count": 1, "mean_charge": 2.51, "in_the_perfect_crystal": 2.64}, {"element": "Ti", "count": 1, "mean_charge": 2.12, "in_the_perfect_crystal": 2.35}]}}}, "second_code": {"method": "Our DFT code repeated the stable states in r²SCAN as single points on VASP's structures and spins, with its own PAW files and its own energies of the elements. It then searched each for a lower electronic state, with the spin free and the atoms held. The structures, the band edges, any change in a larger supercell and any hydrogen-like estimate are taken from the first calculation, so those aren't checked.", "levels_above_valence_band": {"(+5/+3)": {"VASP_eV": 2.0, "dft_eV": 2.03, "difference_as_percent_of_the_gap": 0.9}, "(+3/−3)": {"VASP_eV": 2.81, "dft_eV": 2.81, "difference_as_percent_of_the_gap": 0.0}}, "formation_energy_from_the_elements_in_mid_gap": {"dft_eV": 0.84, "difference_as_percent": -15.7}, "search_by_charge": {"+5": "It found no state more than 0.05 eV lower.", "+3": "It found no state more than 0.05 eV lower.", "−3": "It found no state more than 0.05 eV lower."}}, "g0w0": {"method": "Our DFT code ran G₀W₀ from r²SCAN, without spin–orbit coupling, on the host's own cell, with a k-mesh of 4×4×4, and on the defect's closed shells, with the supercell's 60 sites and one k-point. A closed shell's quasiparticle gives the level with the atoms held, and our own code corrects that for the cell's size, taking its charge as a point. VASP's energy of the relaxation that follows is added where an electron leaves, and subtracted where one arrives. A level that takes several electrons at once is the mean of its steps. These levels weren't converged in the cell's size or checked against measurements, and a d or f level can depend strongly on the functional from which G₀W₀ starts.", "host's_gap_eV": 4.11, "levels": {"(+5/+3)": {"r²SCAN's_level_as_percent_of_HSE06's_gap": 52, "G₀W₀'s_level_above_its_valence_band_eV": 2.12, "as_percent_of_its_gap": 52, "steps": [{"from_charge": 5, "to_charge": 4, "G₀W₀'s_level_with_the_atoms_held_eV": 3.49, "r²SCAN's_relaxation_energy_eV": 0.73, "change_in_a_larger_supercell_eV": -0.09}, {"from_charge": 3, "to_charge": 4, "G₀W₀'s_level_with_the_atoms_held_eV": 0.65, "r²SCAN's_relaxation_energy_eV": 0.93, "change_in_a_larger_supercell_eV": -0.01}]}}}}, "HSE06": {"method": {"name": "HSE06 supercell at one k-point, with the atoms relaxed from where r²SCAN left them after a search in PBEsol, and also from where the other hybrid did, and from the structures that were supplied afterwards, and corrected for its size, with r²SCAN's changes of energy in a larger supercell of 130 atoms", "program": "Our DFT code, after the semilocal runs in VASP 6.6.1, with our own scripts for the search, the relaxations and the size correction", "known_error": "As it's run here, against 9 measured levels of interstitials (all in Si or Ge), this method was 0.13 eV off on average, or 12% of the gap (28% at worst), where guessing mid-gap is 26% off. Any that it didn't find in the gap (2) count as at its edge. That missed our pass mark, since it lacked over a fifth of the levels. It gave no value for 1 more. The tests of the method as it's run here weren't blind: the calculation, and our rules for which values count, were refined after results on those cases had been seen, though nothing was fitted to them."}, "values": {"host_band_gap_eV": 3.92, "stable_charges": [5, 3, -3], "transition_levels": [{"charges": "+5/+3", "above_valence_band_eV": 2.01, "below_conduction_band_eV": 1.91}, {"charges": "+3/-3", "above_valence_band_eV": 2.91, "below_conduction_band_eV": 1.01}]}}, "DD-RSH-CAM": {"method": {"name": "DD-RSH-CAM supercell at one k-point, with the atoms relaxed from where r²SCAN left them after a search in PBEsol, and also from where the other hybrid did, and from the structures that were supplied afterwards, and corrected for its size, with r²SCAN's changes of energy in a larger supercell of 130 atoms", "program": "Our DFT code, after the semilocal runs in VASP 6.6.1, with our own scripts for the search, the relaxations and the size correction", "known_error": "As it's run here, against 9 measured levels of interstitials (all in Si or Ge), this method was 0.23 eV off on average, or 20% of the gap (54% at worst), and mostly too high, where guessing mid-gap is 26% off. Any that it didn't find in the gap (2) count as at its edge. That missed our pass mark, since it lacked over a fifth of the levels. It gave no value for 1 more. The tests of the method as it's run here weren't blind: the calculation, and our rules for which values count, were refined after results on those cases had been seen, though nothing was fitted to them."}, "values": {"host_band_gap_eV": 4.42, "stable_charges": [5, 3, -3], "transition_levels": [{"charges": "+5/+3", "above_valence_band_eV": 2.32, "below_conduction_band_eV": 2.09}, {"charges": "+3/-3", "above_valence_band_eV": 3.23, "below_conduction_band_eV": 1.18}]}}}, "formation_energy_from_the_elements_in_mid_gap": {"about": "The guest comes from its element at 0 K, and any atom that it replaces returns to its own, so no compound limits their chemical potentials. The Fermi level is in the middle of HSE06's gap, and each method has its own lowest charge there. The elements have r²SCAN's structures and magnetic orders in each method, but for weak moments and moves worth under 0.05 eV, and any change that r²SCAN found in a larger supercell is added in each. Unless it's noted otherwise, the r²SCAN and rev-vdW-DF2 values are VASP's, shifted by our DFT code's difference from it on single points in r²SCAN. The HSE06 value comes from the same code and supercells as its levels, with no dispersion forces. The rev-vdW-DF2 value comes from single points in VASP on r²SCAN's structures and spins, at each charge within 0.5 eV of the lowest in r²SCAN. HSE06's and rev-vdW-DF2's formation energies haven't been checked against measurements. The charge in mid-gap is +5 in r²SCAN, +5 in HSE06, +3 in rev-vdW-DF2.", "r²SCAN": {"program": "VASP, shifted towards our DFT code", "charge": 5, "energy_eV": 0.84}, "HSE06": {"program": "our DFT code", "charge": 5, "energy_eV": 0.6, "by_charge_with_fermi_level_at_valence_band_top_eV": {"+5": -9.19, "+3": -5.17, "−3": 12.3}}, "rev-vdW-DF2": {"program": "VASP, shifted towards our DFT code", "charge": 3, "energy_eV": 1.23}, "agreement": {"on_the_sign": "they agree", "spread_eV": 0.63, "spread_as_percent_of_the_mean_size": 71}}, "explaining_quantities": {"about": "These are for the first supercell, and the charges that came out stable, except those whose energy is only an estimate. Each functional relaxes from the last one's structure, and stops once it's predicted to gain under 8 meV more (16 in r²SCAN, after its first step), so distances may be a few hundredths of an Å off its own minimum, or still the last one's. One k-point can split bonds that should be equal, by as much as 6% for a soft centre in a narrow gap, and so a splitting of that size doesn't show a real distortion. A guest's move off its site may be false too. Orbitals are Kohn–Sham ones at the supercell's one k-point, which misses the band edges, and count from that functional's own valence-band top with no correction for the cell's charge, so they aren't transition levels. The nearest atoms needn't all be bonded.", "host_band_edges_on_r²SCAN's_structure_with_the_mean_potentials_aligned": {"r²SCAN": {"valence_band_top_eV": 0.0, "conduction_band_bottom_eV": 2.99}, "HSE06": {"valence_band_top_eV": -0.43, "conduction_band_bottom_eV": 3.45}}, "host_static_permittivity_in_r²SCAN_principal_values": [30.0, 177.4, 177.4], "r²SCAN": {"moments_and_shares": "within VASP's atomic spheres", "by_charge": {"+5": {"nearest_atoms_Å": {"O": [1.62, 1.62, 1.63, 1.63]}, "largest_move_of_a_host_atom_Å": 0.9, "the_cell's_moment_μB": 0, "highest_filled_orbital": {"eV": -0.23, "percent_on_the_guest": 0}, "lowest_empty_orbital": {"eV": 2.67, "percent_on_the_guest": 12}}, "+3": {"nearest_atoms_Å": {"O": [1.58, 1.58, 1.6], "Ti": [2.49]}, "largest_move_of_a_host_atom_Å": 1.25, "the_cell's_moment_μB": 0, "highest_filled_orbital": {"eV": 0.8, "percent_on_the_guest": 13}, "lowest_empty_orbital": {"eV": 2.96, "percent_on_the_guest": 0}}, "-3": {"nearest_atoms_Å": {"Ti": [2.28], "Zr": [2.51], "Pb": [2.77, 2.84]}, "largest_move_of_a_host_atom_Å": 3.03, "the_cell's_moment_μB": 0, "highest_filled_orbital": {"eV": 0.87, "percent_on_the_guest": 29}, "lowest_empty_orbital": {"eV": 3.02, "percent_on_the_guest": 0}}}}, "HSE06": {"moments_and_shares": "Hirshfeld's and Voronoi's, in our DFT code", "by_charge": {"+5": {"nearest_atoms_Å": {"O": [1.62, 1.62, 1.63, 1.63]}, "largest_move_of_a_host_atom_Å": 0.93, "the_cell's_moment_μB": 0, "highest_filled_orbital": {"eV": -0.22, "percent_on_the_guest": 1}, "lowest_empty_orbital": {"eV": 3.48, "percent_on_the_guest": 18}}, "+3": {"nearest_atoms_Å": {"O": [1.57, 1.57, 1.59], "Ti": [2.5]}, "largest_move_of_a_host_atom_Å": 1.28, "the_cell's_moment_μB": 0, "highest_filled_orbital": {"eV": 0.88, "percent_on_the_guest": 15}, "lowest_empty_orbital": {"eV": 3.92, "percent_on_the_guest": 0}}, "-3": {"nearest_atoms_Å": {"Ti": [2.28], "Zr": [2.55], "Pb": [2.76, 2.82, 2.85]}, "largest_move_of_a_host_atom_Å": 3.03, "the_cell's_moment_μB": 0, "highest_filled_orbital": {"eV": 1.01, "percent_on_the_guest": 40}, "lowest_empty_orbital": {"eV": 3.94, "percent_on_the_guest": 2}}}}, "DD-RSH-CAM": {"moments_and_shares": "Hirshfeld's and Voronoi's, in our DFT code", "by_charge": {"+5": {"nearest_atoms_Å": {"O": [1.61, 1.61, 1.62, 1.62]}, "largest_move_of_a_host_atom_Å": 0.95, "the_cell's_moment_μB": 0, "highest_filled_orbital": {"eV": -0.21, "percent_on_the_guest": 2}, "lowest_empty_orbital": {"eV": 4.04, "percent_on_the_guest": 17}}, "+3": {"nearest_atoms_Å": {"O": [1.55, 1.56, 1.57], "Ti": [2.5]}, "largest_move_of_a_host_atom_Å": 1.31, "the_cell's_moment_μB": 0, "highest_filled_orbital": {"eV": 0.89, "percent_on_the_guest": 15}, "lowest_empty_orbital": {"eV": 4.57, "percent_on_the_guest": 0}}, "-3": {"nearest_atoms_Å": {"Ti": [2.3], "Zr": [2.56], "Pb": [2.76, 2.81, 2.84]}, "largest_move_of_a_host_atom_Å": 3.03, "the_cell's_moment_μB": 0, "highest_filled_orbital": {"eV": 1.08, "percent_on_the_guest": 41}, "lowest_empty_orbital": {"eV": 4.58, "percent_on_the_guest": 2}}}}}, "structure": {"host": {"relaxed_in": "r²SCAN", "relaxed_by": "our DFT code", "cell": {"a": 5.734, "c": 14.243}, "sites": [["Pb", "3a", 0, 0, 0], ["Pb", "3a", 0, 0, 0.4975], ["Zr", "3a", 0, 0, 0.7297], ["Ti", "3a", 0, 0, 0.2297], ["O", "9b", 0.1667, 0.8333, 0.2936], ["O", "9b", 0.1768, 0.8232, 0.7988]], "starting_structure": "a calculated one from the Materials Project"}, "defect_in_r²SCAN": {"supercell_vectors_Å": [[5.734, -6.621, -4.748], [-2.867, 8.276, -4.748], [5.734, 6.621, 4.748]], "the_16_nearest_atoms_from_the_guest_by_charge_Å": {"+5": [["O", 1.1, 0.67, -0.98], ["O", -0.06, -1.29, -0.98], ["O", -1.19, -0.61, 0.92], ["O", -0.11, 1.37, 0.87], ["Pb", 1.78, -0.86, 1.69], ["Pb", -1.98, 1.14, -1.57], ["Ti", 1.35, -0.79, -2.52], ["Ti", -1.59, 0.9, 2.42], ["Zr", 1.38, 2.71, 0.01], ["Zr", -1.68, -2.54, 0.0], ["O", 0.02, 0.17, 3.39], ["O", 0.0, -3.27, 1.14], ["O", 2.72, -1.72, -1.34], ["O", 2.86, 1.7, 1.15], ["O", -0.05, -0.01, -3.53], ["O", -2.92, 1.6, 1.19]], "+3": [["O", -1.19, 0.74, 0.74], ["O", 0.07, -1.37, 0.79], ["O", 1.27, 0.75, 0.62], ["Ti", 0.2, 0.11, 2.47], ["Pb", 0.53, 0.36, -2.46], ["Zr", 0.18, -3.19, -0.5], ["O", -2.78, 0.07, -1.76], ["Zr", -2.73, 1.8, -0.47], ["O", -1.33, -2.43, -1.79], ["O", 1.58, -2.36, -1.82], ["O", -1.29, 2.54, -1.84], ["O", 2.89, 0.11, -1.88], ["O", 1.5, 2.56, -1.83], ["O", -1.18, -0.71, 3.24], ["Pb", -3.01, -1.65, 0.87], ["O", 0.16, 1.8, 3.05]], "-3": [["Ti", -0.97, 1.06, -1.77], ["Zr", 1.89, -0.94, 1.36], ["Pb", -0.92, -2.6, 0.18], ["Pb", 1.65, 2.31, 0.18], ["Pb", -1.03, 0.81, 2.58], ["Pb", 1.71, -1.03, -2.11], ["O", -2.95, 0.16, -0.36], ["O", 0.34, -1.86, 2.34], ["O", -1.59, 2.62, -0.2], ["O", 0.33, 2.52, -1.79], ["O", 1.71, -2.65, 0.0], ["O", 3.16, -0.01, -0.07], ["O", -1.58, -0.75, -2.64], ["O", 1.75, 0.73, 2.54], ["O", 0.34, 0.68, -3.17], ["O", -2.42, -1.62, 2.27]]}}}, "notes": {"on all the methods": ["Charges from +5 to −3 were calculated, in a supercell of 60 atoms whose images lie 10.0 Å apart. There, at one mean-value k-point, away from Γ, VASP relaxed 184 defect structures with PBEsol, and then, with r²SCAN, the best at each charge that the defect held. A relaxation stops, often at its first step in the second functional, once it is predicted to gain under 4 meV more in the first or 8 meV in the second (16 after its first step), and that gain is counted. One that runs out of steps may have up to 50 meV left. The size correction (after Kumagai and Oba) uses a static permittivity of 30 to 177 by axis. Of the structures in PBEsol, 84 began from random places, at charges of +5, +4, +3, +1, 0, −1 and −3, and 31 of these came to no usable end. Where PBEsol left other forms near the best there, the lowest few were relaxed in r²SCAN too. Last, 19 in PBEsol began from the best structure of a nearby charge. That stage, with its finds carried to nearby charges, lowered the first supercell's own state by 0.18 eV at +5 and 0.07 eV at +1. Since the first supercell's size can decide between close structures, one more of them, at a charge of +5, was relaxed in r²SCAN in a larger one too. No clearly lower state came of that. After all that, one more structure was supplied, since other runs of ours suggested a lower state or a further stable charge. At −3 there was one that we had reached by relaxations, at this charge or others, from a starting structure with the guest in a host atom's place and that atom beside it. That one was relaxed in r²SCAN in the first supercell and, if it was sound there, in the larger one, which decides. That lowered r²SCAN's own state by 0.31 eV at −3. Each form that we had reached so was also tried in PBEsol at any nearby charge where it seemed promising, and only the best were supplied.", "But for what was supplied, only its likeliest places and some random ones were calculated, so a lower one may have been missed.", "A guest that takes a host atom's site, and leaves that atom between the others, can count as this defect too, but the search often misses such forms. The values aren't compared with those of the two as separate defects, which may cost less.", "At a charge of −3 it has in effect taken one O's site in the first supercell, so the atom without a site is the host's.", "Only the nearest neighbours are listed, so longer bonds may be left out.", "Every value leaves out spin–orbit coupling, which in r²SCAN narrows the host's gap by 0.03 eV (1%).", "The host was relaxed with its symmetry kept. On a coarser k-mesh that both codes took, VASP's gap with the supercell's PAW files differs from our DFT code's in HSE06 by −0.056 eV (−1.4%), and in DD-RSH-CAM by +0.013 eV (+0.3%). The conduction-band bottom is set by our DFT code's gap, so depths below it from VASP's cells would change by as much against VASP's own.", "DD-RSH-CAM's share of exact exchange comes from the electronic permittivity in r²SCAN, and wasn't made self-consistent. Fitted to the screening in the random-phase approximation on r²SCAN's bands, its inverse range is 1.40 Å⁻¹.", "The search can still miss a lower structure. In 91 settled defects of a random sample, twelve further random starting structures at each charge that they held lowered the least energy at some Fermi level by over 0.1 eV in 11, in r²SCAN's first supercell. The median of those falls was 0.4 eV (17% of the gap), and the largest 1.9 eV. Counting unstable charges too, 27 of 424 states fell by over 0.1 eV. This record's values include no such further random structures.", "At a charge of +5 and +1, the stage with random starts replaced the search's earlier state, for a gain of under 0.5 eV. That earlier state may not have gone on to any larger supercell or hybrid, where it could be the lower. ", "To scale any error here, 0.1 eV is 2.6% of this crystal's gap in HSE06. The tests and other runs of ours that the methods' notes cite mostly used earlier builds of the programs."], "on r²SCAN": ["Aligned by the mean electrostatic potential, HSE06's valence-band top lies 0.43 eV below r²SCAN's, and its conduction-band bottom 0.46 eV above r²SCAN's, whose gap is 2.99 eV with the supercell's settings. Unless it is said below, a deep level stays put while those edges move, so its depth changes by that edge's shift.", "With r²SCAN, VASP also relaxed the states that are stable or nearly so in a larger supercell, of 130 atoms whose images lie 12.8 Å apart, and corrected them likewise. That changed their energies by +0.05 eV at +5, −0.04 eV at +4, −0.05 eV at +3, −0.03 eV at +2, +0.12 eV at +1, +0.12 eV at 0, −0.06 eV at −1, +0.04 eV at −2 and −0.07 eV at −3. The results include those changes, while the structures and the relaxation that follows a capture are the first cell's. Any other charge takes the change of the nearest one that was repeated. Counting from the valence-band top, the first cell alone gave (+5/+3) at 2.05 eV; (+3/−3) at 2.82 eV.", "The level (+5/+3) takes more than one electron at once (negative U), and there the charge +4 lies 0.40 eV higher. The level (+3/−3) takes more than one electron at once (negative U), and there the charge +2 lies 0.61 eV higher, +1 lies 0.45 eV higher, 0 lies 0.72 eV higher, −1 lies 0.15 eV higher and −2 lies 1.04 eV higher.", "At a charge of −3, it has 1 Ti at 2.28 Å, 1 Zr at 2.51 Å and 1 Pb at 2.77 Å, and one O atom has moved 3.0 Å away from it. At a charge of +3, it has 3 O at 1.59 Å, and one Pb atom has moved 1.3 Å away from it. At a charge of +5, it has 4 O at 1.62 Å, and one Pb atom has moved 0.9 Å away from it.", "At a charge of −1 it or the atoms near it can rearrange, but the best such structure that was found misses being stable by 0.15 eV where it comes nearest: it has 1 O at 1.68 Å, and one O atom has moved 0.9 Å away from it.", "These energies put the crystal 31 meV per atom above its competing phases of other formulas, so it is taken as level with them, which narrows the chemical potentials' range or fixes them. From its element at 0 K, whatever else that would form, it costs 3.52 eV less.", "At a charge of +4 the defect can capture an electron from the conduction-band bottom, which frees 2.28 eV. The atoms then rearrange, by 29.5 amu^½ Å in mass-weighted distance, and give 1.47 eV to phonons, so the emission peaks at 0.80 eV. Of that relaxation, 0.24 eV is the correction for the cell's size, mostly for the ions' polarisation beyond it. The motion and its forces are only those within the cell. An atom moves by 1.5 Å or more, even to the nearest copy of the final structure. Any error in HSE06's gap passes into these energies. So this capture's relaxation probably includes a step from one well to another, which one pair of parabolas doesn't describe, and no phonon energy, Huang–Rhys factor, barrier or width is given. This capture is at the level (+4/+3), 1.60 eV above the valence-band top and 2.28 eV below the conduction-band bottom. That isn't among the levels above, since the state at a charge of +4 misses being stable by 0.40 eV where it comes nearest. In that state, with one unpaired electron and 45% of the atoms' spin on one P and one Pb, it has 4 O at 1.66 Å, and 2 Pb atoms have moved 0.6 to 0.7 Å away from it. The electron is taken from its band's edge, though by this method it first traps itself in this crystal, by 0.39 eV, which would lower the zero-phonon line by as much. In our tests of an earlier version of this method in GaN, emission peaks were 0.15 to 0.9 eV too low, or 4 to 26% of its gap.", "At a charge of +5, +3, +1, −1 and −3 at least one starting structure didn't settle, or moved atoms too far out for this cell, and is left out. At a charge of +5 the correction for the cell's size is 1.3 eV. It takes the charge as a point, and hasn't been tested here at so high a charge, so what rests on that state is less sure than usual.", "With the Fermi level at the valence-band top, the formation energy is 13.78 eV at a charge of −2. By these runs that charge is never stable.", "O₂ is taken as no richer than at 1000 K and 1 bar, and all else is at 0 K. With the Fermi level less than 1.07 eV above the valence-band top its energy is below zero, so it would form until it had pushed the Fermi level back.", "In such a compound of Pb and Ti, HSE06's gap may be too wide as well as too narrow, and the levels' depths err with it. The edges' error also passes into the formation energies of charged states, and of those with a shallow or localised carrier.", "The chemical potentials rest on energies at 0 K in r²SCAN, by our DFT code, of the elements, the host and any competing phases, each relaxed within its symmetry and searched for lower magnetic states in small cells. Those phases were picked from lists of known and predicted crystals by earlier calculations and learned potentials' estimates, so one may have been missed. Unmeasured cells that seem to be only the host with a little of the guest weren't counted."], "on HSE06": ["Our DFT code then relaxed the perfect cell and twelve of the defect's structures in HSE06, on the same lattice. The perfect cell's atoms moved by up to 0.04 Å, which gained 0.07 eV, and the defect's structures were given the same moves beforehand. The valence-band top and the gap of 3.92 eV are HSE06's by our DFT code for the crystal's own cell, whose atoms were relaxed likewise, but on a k-mesh and with its symmetry kept. That widened the gap by 0.04 eV.", "At each structure's end our DFT code searched for a lower electronic state, with the net spin free. The atoms were held in that search, so it can miss a state that is lower only once they have moved. For the states that count it found none more than 0.03 eV lower.", "At a charge of −1 the defect was also relaxed from the structure and spin that it has in DD-RSH-CAM, which gave the state that counts, whose gain on relaxing is from there. Last, this hybrid relaxed the defect straight from each supplied structure. At −3 that gave the state that counts, whose gain on relaxing is from there.", "With r²SCAN, VASP also relaxed the states that are stable or nearly so in a larger supercell, of 130 atoms whose images lie 12.8 Å apart, and corrected them likewise. That changed their energies by +0.05 eV at +5, −0.04 eV at +4, −0.05 eV at +3, −0.03 eV at +2, +0.12 eV at +1, +0.12 eV at 0, −0.06 eV at −1, +0.04 eV at −2 and −0.07 eV at −3. HSE06 wasn't run in that cell, and its energies at those charges are given the same changes. Any other charge takes the change of the nearest one that was repeated.", "As the Fermi level rises through the gap, the defect's charge goes from +5 to +3, then −3. (+5/+3) lies 2.01 eV above the valence-band top and 1.91 eV below the conduction-band bottom. It takes more than one electron at once (negative U), and there the charge +4 lies 0.57 eV higher. (+3/−3) lies 2.91 eV above the valence-band top and 1.01 eV below the conduction-band bottom. It takes more than one electron at once (negative U), and there the charge +2 lies 0.90 eV higher, +1 lies 0.68 eV higher, 0 lies 0.93 eV higher, −1 lies 0.27 eV higher and −2 lies 1.21 eV higher.", "Counting from the valence-band top, the study from r²SCAN's energies, in HSE06's gap of 3.88 eV on r²SCAN's structure, has (+5/+3) at 2.00 eV; (+3/−3) at 2.81 eV.", "At a charge of −3, it has 1 Ti at 2.28 Å, 1 Zr at 2.55 Å and 1 Pb at 2.76 Å, and one O atom has moved 3.0 Å away from it. At a charge of +3, it has 3 O at 1.58 Å, and one Pb atom has moved 1.3 Å away from it. At a charge of +5, it has 4 O at 1.62 Å, and one Pb atom has moved 0.9 Å away from it.", "At a charge of −1 it can rearrange, but the best such structure that was found misses being stable by 0.27 eV where it comes nearest: it has 1 O at 1.66 Å, and one O atom has moved 1.2 Å away from it.", "The defect's own relaxation in HSE06 gained 0.08 eV at +5, 0.06 eV at +4, 0.09 eV at +3, 0.06 eV at +2, 0.09 eV at +1, 0.12 eV at 0, 0.04 eV at −1, 0.10 eV at −2 and 0.10 eV at −3.", "At a charge of +5, +3, +1, −1 and −3 at least one starting structure didn't settle, or moved atoms too far out for this cell, and is left out. At a charge of +5 the correction for the cell's size is 0.0 eV. It takes the charge as a point, and hasn't been tested here at so high a charge, so what rests on that state is less sure than usual.", "In such a compound of Pb and Ti, HSE06's gap may be too wide as well as too narrow, and the levels' depths err with it."], "on DD-RSH-CAM": ["Our DFT code then relaxed the perfect cell and twelve of the defect's structures in DD-RSH-CAM, on the same lattice. The perfect cell's atoms moved by up to 0.06 Å, which gained 0.17 eV, and the defect's structures were given the same moves beforehand. The valence-band top and the gap of 4.42 eV are DD-RSH-CAM's by our DFT code for the crystal's own cell, whose atoms were relaxed likewise, but on a k-mesh and with its symmetry kept. That widened the gap by 0.05 eV. DD-RSH-CAM's share of exact exchange falls from 100% at short range to 16% at long range, which is the inverse of the crystal's electronic permittivity, and is half way between at 0.3 Å. Where a band edge is made of d levels whose shell isn't full, DD-RSH-CAM's gap can be far too wide: by 1 to 3 eV in the monoxides from MnO to NiO (Liu et al., 2020, J. Phys.: Condens. Matter 32, 015502). In our tests it is 0.7 eV too wide in TiO₂, whose shell is empty, and in LiCoO₂, whose cobalt has no moment, it is 6.5 eV where HSE06 gives 4.2.", "At each structure's end our DFT code searched for a lower electronic state, with the net spin free. The atoms were held in that search, so it can miss a state that is lower only once they have moved. For the states that count it found none more than 0.03 eV lower.", "At a charge of −1 the defect was also relaxed from the structure and spin that it has in HSE06, which gave no clearly lower state that it holds tightly. Last, this hybrid relaxed the defect straight from each supplied structure. At −3 that gave the state that counts, whose gain on relaxing is from there.", "With r²SCAN, VASP also relaxed the states that are stable or nearly so in a larger supercell, of 130 atoms whose images lie 12.8 Å apart, and corrected them likewise. That changed their energies by +0.05 eV at +5, −0.04 eV at +4, −0.05 eV at +3, −0.03 eV at +2, +0.12 eV at +1, +0.12 eV at 0, −0.06 eV at −1, +0.04 eV at −2 and −0.07 eV at −3. DD-RSH-CAM wasn't run in that cell, and its energies at those charges are given the same changes. Any other charge takes the change of the nearest one that was repeated.", "As the Fermi level rises through the gap, the defect's charge goes from +5 to +3, then −3. (+5/+3) lies 2.32 eV above the valence-band top and 2.09 eV below the conduction-band bottom. It takes more than one electron at once (negative U), and there the charge +4 lies 0.63 eV higher. (+3/−3) lies 3.23 eV above the valence-band top and 1.18 eV below the conduction-band bottom. It takes more than one electron at once (negative U), and there the charge +2 lies 1.08 eV higher, +1 lies 0.87 eV higher, 0 lies 0.86 eV higher, −1 lies 0.35 eV higher and −2 lies 1.38 eV higher.", "Counting from the valence-band top, the study from r²SCAN's energies, in HSE06's gap of 3.9 eV, has (+5/+3) at 2.00 eV; (+3/−3) at 2.81 eV. That puts (+5/+3) 1.88 eV and (+3/−3) 1.06 eV below HSE06's conduction-band bottom.", "At a charge of −3, it has 1 Ti at 2.30 Å, 1 Zr at 2.56 Å and 1 Pb at 2.76 Å, and one O atom has moved 3.0 Å away from it. At a charge of +3, it has 3 O at 1.56 Å, and one Pb atom has moved 1.3 Å away from it. At a charge of +5, it has 4 O at 1.61 Å, and one Pb atom has moved 1.0 Å away from it.", "At a charge of −1 it can rearrange, but the best such structure that was found misses being stable by 0.35 eV where it comes nearest: it has 1 O at 1.64 Å, and one O atom has moved 1.2 Å away from it.", "The defect's own relaxation in DD-RSH-CAM gained 0.18 eV at +5, 0.15 eV at +4, 0.21 eV at +3, 0.14 eV at +2, 0.20 eV at +1, 0.27 eV at 0, 0.37 eV at −1, 0.23 eV at −2 and 0.24 eV at −3.", "At a charge of +5, +3, +1, −1 and −3 at least one starting structure didn't settle, or moved atoms too far out for this cell, and is left out. At a charge of +5 the correction for the cell's size is −0.1 eV. It takes the charge as a point, and hasn't been tested here at so high a charge, so what rests on that state is less sure than usual."]}, "run_times": ["HSE06 single point, with a search for lower states, in our DFT code (60 atoms): 232 s on 8 vCPUs (AMD EPYC).", "HSE06 relaxation, with a search for lower states, in our DFT code, 12 runs (60 to 61 atoms): 218 to 3,863 s each on 8 vCPUs (AMD EPYC, Intel Xeon).", "HSE06 band edges of the host in our DFT code (10 atoms): 26 s on 16 vCPUs (AMD EPYC).", "HSE06 relaxation of the host's own cell in our DFT code (10 atoms): 149 s on 8 vCPUs (Intel Xeon).", "HSE06 band edges of the host in our DFT code (10 atoms): 80 s on 8 vCPUs (Intel Xeon).", "DD-RSH-CAM single point, with a search for lower states, in our DFT code (60 atoms): 562 s on 8 vCPUs (AMD EPYC).", "DD-RSH-CAM relaxation, with a search for lower states, in our DFT code, 13 runs (60 to 61 atoms): 348 to 5,390 s each on 8 vCPUs (AMD EPYC, Intel Xeon).", "DD-RSH-CAM band edges of the host in our DFT code (10 atoms): 46 s on 16 vCPUs (AMD EPYC).", "DD-RSH-CAM relaxation of the host's own cell in our DFT code (10 atoms): 126 s on 8 vCPUs (AMD EPYC).", "DD-RSH-CAM band edges of the host in our DFT code (10 atoms): 94 s on 8 vCPUs (AMD EPYC).", "HSE06 relaxation, with a search for lower states, in our DFT code (61 atoms): 24 s on one H100.", "DD-RSH-CAM relaxation, with a search for lower states, in our DFT code (61 atoms): 31 s on one H100.", "HSE06 single point of a reference in our DFT code (4 atoms): 20 s on 8 vCPUs (AMD EPYC).", "r²SCAN single point, with a search for lower states, in our DFT code, 4 runs (60 to 61 atoms): 34 to 78 s each on 8 vCPUs (AMD EPYC, AMD EPYC 9755, Intel Xeon).", "r²SCAN single point of a reference in our DFT code (4 atoms): 3 s on 8 vCPUs (AMD EPYC).", "G₀W₀ of the host in our DFT code (10 atoms): 34 s on 16 vCPUs (Intel Xeon).", "G₀W₀ of a doped supercell in our DFT code, 2 runs (61 atoms): 172 to 178 s each on 16 vCPUs (AMD EPYC, Intel Xeon)."]}